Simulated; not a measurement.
{"material": "amorphous SiO₂/largely crystalline HfO₂ with an oxide layer of 50% Pb and 50% Ti", "family": "dipole layers between amorphous silica and largely crystalline hafnia", "design": {"dopant": "Ti", "codopant": "Pb", "share": 50}, "added_cations_1e14_per_cm2": {"Pb": 3.63, "Ti": 3.63}, "method": "Learned potentials made this structure. NEP89 quenched the two films, and PET-MAD relaxed them, and then, with every mass set to 25 u, melted the middle of the stack at 5000 K, held it at 3200 K for 4.5 ps, cooled it to 1400 K in 9 ps and then to 100 K, and relaxed it. r²SCAN at 500 eV (PAW, Γ point, dipole correction) then relaxed it for up to 12 steps, towards 0.12 eV/Å. Atoms tagged 0 stayed where the potentials put them, and those tagged 2 moved as one body. The undoped stacks' and crystalline oxides' values were calculated beforehand in the DFT code, with the same PAW files. A threshold shift is the vacuum step of a blank, which is the same stack with a layer of HfO₂, less this stack's.", "check_against_measurements": "This method missed its check: for six elements, differences between mean shifts were 0.32 V off, where 0.25 was allowed and predicting no change gives 0.44. That supports a large change's direction, and not its size. The other quantities are unchecked. No measured shift was compared for Pb. Measured with Ti alone, in other stacks: about +0.25 V for 1 nm of its oxide (Maeng et al., Applied Physics Letters 96, 082905, 2010).", "limits": "There is no silicon channel, gate metal or fixed charge, and the layer was put at the interface by hand. The potentials have no explicit long-range electrostatics. PET-MAD's energies favour large dipoles more than r²SCAN's do, so it probably exaggerates differences between layers. The slab's free faces can set its gap. The melt's height is fixed by an assumed volume for each oxide, which the added thickness mostly repeats.", "note": "This is one small glass. Its step scatters from glass to glass by 0.6 to 1.2 V, depending on the layer, so only the mean of many is a prediction. A state's shares are as the DFT code divides it among the atoms, and another division would give other shares.", "zero_of_the_shifts": "The blank only adds HfO₂ to HfO₂, which should shift nothing, yet its vacuum step lies 0.26 ± 0.05 V from that of the stack with no layer, for an unknown cause. So the zero of these shifts is unsure by about that much, and those from the blank were mostly more negative than the measured ones.", "threshold_shift_of_all_cells_V": {"mean": -0.456, "standard_error": 0.061, "cells": 127, "mean_from_the_stack_with_no_layer": -0.196}, "r2SCAN": {"vacuum_step_hafnia_less_silica_eV": -1.033, "slab_gap_eV": 3.195, "highest_filled_state_shares": {"Si": 0.0, "O": 0.95, "Hf": 0.05, "Ti": 0.0, "Pb": 0.0}, "lowest_empty_state_shares": {"Si": 0.01, "O": 0.18, "Hf": 0.01, "Ti": 0.78, "Pb": 0.02}, "threshold_shift_V": -0.572, "largest_force_left_eV_per_angstrom": 0.113, "dopants": {"Pb": {"effective_coordination_number": 3.48, "oxygen_bond_angstrom": 2.395, "share_of_its_oxygens_on_Si": 0.5, "share_of_its_oxygens_on_Hf": 0.5}, "Ti": {"effective_coordination_number": 4.31, "oxygen_bond_angstrom": 1.872, "share_of_its_oxygens_on_Si": 0.47, "share_of_its_oxygens_on_Hf": 0.47}}, "Si_O_Si_bridges": 41, "oxygens_on_one_Si": 14, "O_O_bonds": 0}, "structure_from_the_learned_potentials": {"cell_angstrom": [10.5, 10.5, 30.0], "elements": "Si Si O O Si O O Si O Si Si Si O O O O Si Si O O O O Si O O O O O Si O Si O O O O O Si O Si O Si O O O O O O O O O Si O Si Si Si Si O Si O O O O O Si Si O O O O O O Si O Hf O Hf O O O O O O O O O Hf O Hf Hf O O O O O O Hf Hf O Hf Hf O O O O O O Hf Hf O Hf Hf Hf O O Hf O Hf O O Hf O Hf O O Hf Hf O Hf O O O O O O Hf O O O O Hf O Hf O O O Ti Ti O O O Pb Pb Ti O O O O Pb Pb O Ti O O O", "tags": "01100001000110100010110101011010010101101011100000010111000111101101010122212111112121121221121211112112222111212221222222221211222111221122111111111111111111111111", "positions_angstrom": [[4.136, 7.156, 6.687], [8.123, 10.258, 15.06], [7.562, 8.98, 14.16], [8.192, 3.64, 9.006], [0.783, 10.255, 6.339], [3.46, 0.611, 9.372], [5.888, 6.121, 8.906], [3.527, 8.06, 11.88], [10.328, 5.417, 8.284], [1.398, 2.364, 6.833], [1.23, 7.497, 6.258], [7.787, 7.347, 13.995], [8.471, 6.886, 15.389], [1.045, 3.868, 6.409], [4.566, 2.544, 10.998], [9.166, 0.664, 9.204], [3.33, 0.616, 7.764], [4.938, 7.411, 9.303], [5.097, 2.046, 18.794], [4.761, 0.127, 7.225], [7.648, 1.134, 14.312], [9.181, 2.475, 16.129], [5.347, 4.935, 7.884], [2.534, 0.578, 18.434], [4.253, 4.158, 8.793], [0.352, 5.59, 12.046], [7.31, 9.97, 7.44], [1.573, 6.531, 9.97], [9.403, 6.177, 11.534], [4.71, 5.647, 6.568], [8.524, 3.399, 10.575], [0.608, 2.029, 8.214], [0.932, 1.259, 5.704], [0.931, 0.413, 10.248], [3.703, 7.352, 8.246], [5.1, 4.916, 11.596], [5.804, 9.42, 7.509], [7.501, 2.477, 11.352], [0.045, 2.399, 16.942], [8.168, 1.87, 7.059], [10.47, 1.519, 9.604], [9.794, 10.191, 6.936], [4.072, 0.371, 15.93], [9.766, 10.136, 14.973], [2.599, 6.795, 12.346], [0.265, 6.257, 5.815], [1.03, 7.616, 7.888], [5.348, 8.243, 6.441], [2.071, 10.156, 7.358], [5.714, 8.797, 9.012], [7.937, 3.423, 7.432], [10.047, 2.733, 10.579], [8.584, 0.428, 7.683], [2.474, 0.262, 10.649], [4.198, 4.067, 10.506], [1.814, 5.763, 11.349], [6.418, 3.913, 7.255], [10.377, 4.962, 6.722], [2.784, 7.264, 5.831], [4.574, 7.426, 10.84], [0.847, 3.775, 17.165], [8.51, 4.884, 11.247], [3.968, 3.185, 13.52], [0.256, 6.779, 9.053], [0.792, 10.405, 15.424], [8.744, 7.097, 12.694], [2.973, 2.084, 7.134], [9.599, 7.101, 10.163], [0.846, 8.879, 5.488], [2.648, 4.423, 10.972], [8.918, 4.305, 6.477], [3.98, 1.991, 12.429], [3.533, 0.306, 24.448], [10.153, 7.304, 22.984], [6.019, 2.055, 22.684], [8.924, 9.031, 20.231], [6.016, 5.554, 22.691], [1.771, 5.793, 19.748], [6.096, 2.323, 16.507], [4.292, 5.28, 14.909], [9.942, 7.244, 20.825], [1.235, 9.282, 16.496], [0.767, 9.052, 22.692], [6.722, 3.822, 14.096], [0.765, 5.555, 22.697], [8.704, 6.24, 17.277], [1.904, 10.217, 14.22], [2.24, 2.055, 24.076], [3.218, 9.462, 17.439], [8.781, 3.803, 24.453], [8.742, 2.06, 22.488], [4.723, 3.745, 20.902], [1.998, 0.819, 20.863], [3.495, 2.062, 22.492], [7.316, 7.731, 20.671], [10.152, 3.804, 22.981], [3.745, 1.903, 20.329], [7.504, 3.964, 20.319], [8.264, 5.93, 20.398], [8.738, 2.249, 20.342], [6.017, 9.053, 22.689], [7.164, 5.902, 18.682], [10.158, 3.574, 20.792], [3.493, 9.052, 22.495], [3.531, 3.804, 24.45], [8.739, 5.553, 22.496], [2.239, 5.553, 24.081], [0.684, 7.313, 18.872], [5.085, 9.455, 18.361], [5.636, 8.919, 20.264], [2.238, 9.053, 24.079], [6.401, 0.641, 17.979], [8.781, 0.307, 24.443], [8.78, 7.304, 24.454], [7.488, 9.053, 24.077], [4.668, 7.172, 20.706], [10.156, 0.305, 22.976], [6.34, 3.803, 24.502], [3.49, 5.553, 22.494], [7.49, 2.055, 24.073], [3.53, 7.303, 24.449], [4.905, 0.305, 22.978], [6.342, 0.306, 24.502], [1.09, 3.803, 24.508], [0.802, 4.088, 19.175], [7.488, 5.553, 24.079], [0.288, 6.572, 17.028], [6.442, 3.903, 18.477], [1.092, 0.305, 24.502], [1.09, 7.306, 24.512], [6.34, 7.305, 24.505], [3.643, 8.387, 15.665], [7.28, 10.111, 19.601], [2.559, 7.873, 18.361], [4.902, 3.804, 22.977], [8.742, 9.05, 22.494], [2.549, 3.387, 19.681], [9.698, 5.405, 18.964], [0.768, 2.056, 22.689], [4.902, 7.302, 22.978], [4.861, 0.188, 20.877], [3.762, 5.369, 20.157], [4.695, 4.952, 18.443], [8.988, 7.879, 18.472], [2.705, 9.236, 11.123], [3.733, 9.966, 14.364], [5.357, 4.861, 13.459], [0.424, 9.257, 19.422], [4.768, 0.749, 13.16], [10.434, 1.974, 18.613], [7.001, 0.536, 12.1], [5.311, 6.801, 16.096], [7.464, 2.914, 15.484], [4.26, 8.634, 13.171], [6.363, 6.57, 13.836], [7.561, 4.44, 16.757], [2.61, 1.285, 11.904], [1.48, 7.241, 15.28], [3.775, 2.804, 15.912], [9.703, 0.457, 20.756], [1.027, 0.487, 19.509], [0.995, 1.367, 16.106], [7.693, 2.079, 18.643], [7.502, 10.251, 16.545]]}, "structure_after_r2SCAN": {"cell_angstrom": [10.5, 10.5, 30.0], "elements": "Si Si O O Si O O Si O Si Si Si O O O O Si Si O O O O Si O O O O O Si O Si O O O O O Si O Si O Si O O O O O O O O O Si O Si Si Si Si O Si O O O O O Si Si O O O O O O Si O Hf O Hf O O O O O O O O O Hf O Hf Hf O O O O O O Hf Hf O Hf Hf O O O O O O Hf Hf O Hf Hf Hf O O Hf O Hf O O Hf O Hf O O Hf Hf O Hf O O O O O O Hf O O O O Hf O Hf O O O Ti Ti O O O Pb Pb Ti O O O O Pb Pb O Ti O O O", "tags": "01100001000110100010110101011010010101101011100000010111000111101101010122212111112121121221121211112112222111212221222222221211222111221122111111111111111111111111", "positions_angstrom": [[4.136, 7.156, 6.687], [8.351, 10.228, 14.816], [7.652, 8.994, 13.966], [8.192, 3.64, 9.006], [0.783, 10.255, 6.339], [3.46, 0.611, 9.372], [5.888, 6.121, 8.906], [3.552, 8.058, 11.843], [10.328, 5.417, 8.284], [1.398, 2.364, 6.833], [1.23, 7.497, 6.258], [7.809, 7.356, 13.867], [8.491, 6.908, 15.254], [1.045, 3.868, 6.409], [4.62, 2.531, 10.891], [9.166, 0.664, 9.204], [3.33, 0.616, 7.764], [4.938, 7.411, 9.303], [5.29, 1.948, 18.472], [4.761, 0.127, 7.225], [7.877, 1.098, 14.067], [9.433, 2.403, 15.837], [5.347, 4.935, 7.884], [2.804, 0.543, 18.232], [4.253, 4.158, 8.793], [0.38, 5.555, 12.007], [7.31, 9.97, 7.44], [1.586, 6.513, 9.948], [9.435, 6.149, 11.494], [4.71, 5.647, 6.568], [8.518, 3.387, 10.569], [0.608, 2.029, 8.214], [0.932, 1.259, 5.704], [0.946, 0.441, 10.285], [3.703, 7.352, 8.246], [5.195, 4.892, 11.533], [5.804, 9.42, 7.509], [7.481, 2.462, 11.314], [0.286, 2.315, 16.654], [8.168, 1.87, 7.059], [10.477, 1.52, 9.608], [9.794, 10.191, 6.936], [4.403, 0.267, 15.818], [9.987, 10.048, 14.698], [2.592, 6.825, 12.335], [0.265, 6.257, 5.815], [1.03, 7.616, 7.888], [5.348, 8.243, 6.441], [2.071, 10.156, 7.358], [5.714, 8.797, 9.012], [7.937, 3.423, 7.432], [10.041, 2.727, 10.581], [8.584, 0.428, 7.683], [2.498, 0.271, 10.66], [4.241, 4.063, 10.489], [1.842, 5.761, 11.331], [6.418, 3.913, 7.255], [10.377, 4.962, 6.722], [2.784, 7.264, 5.831], [4.534, 7.34, 10.809], [1.126, 3.671, 16.886], [8.525, 4.868, 11.235], [4.167, 3.132, 13.445], [0.256, 6.779, 9.053], [1.007, 10.302, 15.196], [8.807, 7.102, 12.617], [2.973, 2.084, 7.134], [9.605, 7.104, 10.144], [0.846, 8.879, 5.488], [2.708, 4.438, 10.994], [8.918, 4.305, 6.477], [4.135, 1.957, 12.343], [3.787, 0.161, 24.121], [10.407, 7.158, 22.658], [6.273, 1.909, 22.358], [9.162, 8.9, 19.916], [6.271, 5.408, 22.365], [2.014, 5.668, 19.439], [6.33, 2.284, 16.254], [4.489, 5.134, 14.921], [10.197, 7.116, 20.514], [1.425, 9.217, 16.313], [1.022, 8.907, 22.366], [6.942, 3.83, 13.894], [1.019, 5.409, 22.371], [8.927, 6.126, 17.012], [2.169, 10.098, 14.051], [2.494, 1.909, 23.75], [3.425, 9.377, 17.226], [9.035, 3.657, 24.126], [8.996, 1.914, 22.162], [4.994, 3.605, 20.56], [2.213, 0.634, 20.618], [3.749, 1.916, 22.166], [7.571, 7.596, 20.378], [10.406, 3.658, 22.655], [3.951, 1.737, 20.002], [7.772, 3.827, 20.02], [8.51, 5.792, 20.111], [8.97, 2.108, 20.031], [6.272, 8.908, 22.362], [7.387, 5.775, 18.414], [10.403, 3.422, 20.489], [3.747, 8.906, 22.169], [3.785, 3.658, 24.124], [8.993, 5.408, 22.17], [2.493, 5.407, 23.754], [0.923, 7.181, 18.572], [5.299, 9.295, 18.103], [5.894, 8.778, 19.99], [2.493, 8.907, 23.753], [6.572, 0.514, 17.687], [9.036, 0.161, 24.116], [9.034, 7.158, 24.128], [7.742, 8.907, 23.75], [4.924, 7.017, 20.381], [10.41, 0.159, 22.649], [6.594, 3.657, 24.176], [3.744, 5.408, 22.168], [7.744, 1.909, 23.746], [3.784, 7.158, 24.123], [5.16, 0.159, 22.652], [6.596, 0.16, 24.176], [1.344, 3.657, 24.182], [1.037, 3.966, 18.894], [7.742, 5.407, 23.753], [0.484, 6.45, 16.732], [6.686, 3.75, 18.206], [1.347, 0.159, 24.176], [1.344, 7.16, 24.186], [6.594, 7.159, 24.178], [3.876, 8.329, 15.487], [7.509, 9.976, 19.301], [2.81, 7.689, 18.012], [5.156, 3.658, 22.65], [8.996, 8.904, 22.168], [2.782, 3.281, 19.437], [9.95, 5.286, 18.693], [1.022, 1.91, 22.362], [5.157, 7.156, 22.652], [5.114, 0.071, 20.557], [3.992, 5.218, 19.857], [4.91, 4.834, 18.096], [9.233, 7.764, 18.195], [2.722, 9.233, 11.107], [4.0, 9.916, 14.241], [5.51, 4.83, 13.386], [0.698, 9.127, 19.129], [4.971, 0.702, 12.978], [10.638, 1.88, 18.309], [7.126, 0.443, 11.908], [5.453, 6.643, 16.19], [7.697, 2.844, 15.218], [4.454, 8.595, 13.028], [6.411, 6.554, 13.71], [7.838, 4.318, 16.524], [2.714, 1.286, 11.903], [1.781, 7.153, 15.058], [3.963, 2.852, 15.856], [9.949, 0.322, 20.436], [1.241, 0.364, 19.255], [1.231, 1.274, 15.839], [7.883, 1.931, 18.364], [7.775, 10.22, 16.314]]}, "run_times": ["melt and quench of 2 cells with the learned potential PET-MAD, 64 runs (164 atoms): 3,334 to 6,077 s each on 4 vCPUs (AMD EPYC).", "r²SCAN relaxation, 127 runs (164 atoms): 115 to 1,108 s each on 16 vCPUs (AMD EPYC, Intel Xeon).", "HSE06 single point, 4 runs (164 atoms): 477 to 693 s each on 16 vCPUs (AMD EPYC)."]}